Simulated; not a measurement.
{"formula": "Mg4NiBi", "space_group": "Immm", "property": "optical response and colour of a metal", "method": {"name": "r²SCAN", "program": "dft", "known_error": "In our tests on 21 metals, its reflectance near 633 nm missed the measured one by 4 percentage points in the median, but by 19 to 28 in copper, TiN and AuAl₂, and in an earlier test by 38 in VN."}, "notes": ["The spectrum is that of independent particles, without local fields or spin–orbit coupling. The free electrons' damping isn't calculated, but taken as 0.1 eV. The transitions between bands are smeared by 0.1 eV, and their lifetimes, which would smooth peaks and dips, are left out.", "A reflectance is a flat surface's at normal incidence, and the colour is that of its mirror reflection in daylight. They and ε are means over polarisations. The film is free-standing and has that mean ε, and the sunlight is AM1.5G. The sphere is far smaller than the wavelength, and a value for a range is a mean over photon energy.", "The lowest plasmon is taken as the first energy at which ε₁ rises through zero with an ε₂ under 2, or under 5 if that zero is sharp. The strongest peak of energy loss can lie far higher. Over 8 eV ε₁ often grazes zero, so the plasmon can be many eV wide, and another zero could have counted. Its energy hasn't been tested against measurement."], "caution": "The crystal's structure or ground state is in some doubt; see the notes after the results.", "structure": {"cell": {"a": 5.282, "b": 7.088, "c": 13.858}, "sites": [["Mg", "4g", 0, 0.2833, 0], ["Mg", "4i", 0, 0, 0.1617], ["Mg", "8l", 0, 0.2617, 0.3784], ["Ni", "4e", 0.2828, 0, 0], ["Bi", "4j", 0.5, 0, 0.3144]], "relaxed_in": "r²SCAN", "starting_structure": "a calculated one from the Alexandria database"}, "values": {"unscreened_plasma_energy_of_free_electrons_eV": 3.82, "least_unscreened_plasma_energy_over_polarisations_eV": 3.19, "polarisation_of_plasmon_and_onset": "along b", "lowest_plasmon_eV": 12.02, "interband_onset_eV": null, "reflectance_percent": {"450 nm": 61, "550 nm": 62, "633 nm": 62, "650 nm": 62}, "permittivity_at_633_nm": {"ε1": -5.1, "ε2": 27}, "interband_ε2": {"0.5 eV": 34, "0.75 eV": 37, "1 eV": 36, "1.25 eV": 30, "1.5 eV": 31, "2 eV": 26, "3 eV": 16, "5 eV": 3.5}, "plasmonic_quality_−ε1/ε2_at_633_nm": 0.19, "colour_CIELAB": {"L*": 83, "a*": 0, "b*": 0, "C*": 1}, "sunlight_absorbed_by_an_opaque_piece_percent": 38, "daylight_through_a_10_nm_film_percent": 18, "width_of_hyperbolic_range_eV": 0.0, "absorption_of_a_small_sphere_in_water_um2_per_um3": {"400 to 700 nm": 12, "700 to 1350 nm": 4.2}, "mean_interband_ε2_from_800_to_2500_nm": 34}, "ground_state": {"method": "r²SCAN", "program": "dft", "energy_above_hull_meV_per_atom": 53, "magnetic_order": "none"}, "notes_on_the_results": {"notes": ["The free electrons' plasma energy is 3.82 eV (4.1 along a, 4.1 along b and 3.2 along c). The plasmon is given for light polarised along b, where the crystal conducts best. That polarisation's ε₁ first rises through zero at 0.73 eV, but with an ε₂ of 34 that is too damped to count as a plasmon. The lowest zero that is sharp, or has little loss, is the plasmon at 12.02 eV.", "For light polarised along b, the ε₂ of the transitions between bands is already over 1 at 0.3 eV, the lowest energy that is looked at, so no onset is given. A clear window, in which it stays under 1 just above the plasmon, is looked for only where the plasmon lies under 5 eV.", "At 633 nm, depending on the polarisation, it reflects 65% along a, 59% along b and 63% along c, a contrast of 6 points.", "The absorption of a small sphere of it in water has no strong, clear peak between 0.5 and 5 eV, but rises to 118 μm² per μm³ by 5 eV. The sphere's plasmon needs ε₁ near −3.5 and a small ε₂.", "From 0.60 eV to 1.43 eV, ε₁ is negative for one polarisation and positive for another, and that is the widest of several such stretches. But to count as hyperbolic it has to be larger in size than ε₂ in both, and no such range is 0.05 eV wide. Within that stretch it comes nearest at 1.20 eV, where ε is −14 + 35i along a, 2.9 + 27i along b and 13 + 33i along c.", "The remaining notes are on the crystal's structure and ground state.", "Another structure of this formula, one from Alexandria in space group C2/c, lies 11 meV per atom below the crystal."]}, "run_times": {"this_property": ["r²SCAN single point with independent-particle optics (12 atoms, 240 k-points, 120-point k-mesh for the optics, 159 bands, k·p interpolation between the k-points): 2.6 min on 4 vCPUs (Intel Xeon)."]}}